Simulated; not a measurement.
{"material": "Al0.75Sc0.25N with Ga on 16.7% of the cation sites, as a (0001) film at 0% biaxial strain", "wanted": "its permittivity, stiffness and piezoelectric constants", "series": ["Al0.75Sc0.25N with 8 X on cation sites, in a cell of 48 formula units, as a film at 0% strain: the element X changes", "Al0.75Sc0.25N with n Ga on cation sites, in a cell of 48 formula units, as a film at 0% strain: the number n changes", "Al0.75Sc0.25N with 8 Ga on cation sites, in a cell of 48 formula units, as a film: the strain changes"], "method": "Plane-wave PAW DFT in our DFT code, at 0 K, in a neutral periodic cell of 48 formula units, Al28Sc12Ga8N48, with a smooth cutoff centred at 570 eV (510 in HSE06). Structures were searched with the learned potential PET-MAD, and relaxed on the forces of r²SCAN+rVV10. The cations are in one fixed quasi-random arrangement. The film is a bulk cell with no surfaces, whose plane is held at this strain from the same composition's stress-free wurtzite phase (positive is tensile). Its height is free. Values in r²SCAN, PBEsol and LDA are each relaxed again in that functional, on its own lattice. Gaps are between the last filled and the first empty level on four k-points that include Γ, after a search for lower electronic states, and HSE06's are on the r²SCAN+rVV10 structures. Optical permittivities and Born charges are by perturbation theory, on k-points that our DFT code refines. The ions' harmonic response, the stiffness and the Berry phases are by finite differences on the k-point (¼, ¼, ¼).", "definitions": "Permittivities are relative and at fixed strain, stiffnesses are at fixed field, and piezoelectric constants are the proper ones. All are those of one domain, with no part from moving walls, hopping defects or a change of phase. Axis 3 is c, from a cation to the anion that it bonds along c, and the tensors are averaged about it. d33f = e33/C33 and e31f = e31 − e33·C13/C33 are a clamped film's, kt² = e33²/(e33² + ε₀·ε33·C33), and the sound speed is the longitudinal one at open circuit. Stiffnesses are the slopes of the stress in the strained state, and C13 is that of σ3. The effective polar frequency is that at which one vibration with all the Born charges' strength would give the ions' part of the permittivity. The shifts are means along axis 3, for a field or a strain along it, and linearity is tested only there. Coordinations are Hoppe's effective ones.", "known_errors": ["Mean errors of r²SCAN+rVV10 against measurements at room temperature, with marks that were set beforehand: undoped wurtzites' stiffness, 5% on 15 values (mark 10%); undoped wurtzites' piezoelectric constants, 17% on 6 values (mark 20%); undoped wurtzites' static permittivity, 8% on 5 values (mark 15%); AlScN's stiffness, 5% on 14 values (mark 10%) and 8% on 6 changes with doping (mark 50%); AlScN's piezoelectric constants e, 10% on 11 values (mark 20%) and 22% on 2 changes with doping (mark 50%); AlScN's piezoelectric constants d, 13% on 7 values (mark 30%); d33 in wurtzite alloys other than AlScN, 57% on 4 values (mark 30%), which misses; their gain in d33, 37% on 6 changes with doping (mark 50%); AlN alloys' coupling, 36% on 7 values (mark 30%) and 65% on 2 changes with doping (mark 50%), which misses; AlN alloys' sound speed, 6% on 5 values (mark 7%) and 20% on 3 changes with doping (mark 50%); AlN alloys' static permittivity, 19% on 8 values (mark 20%); wurtzites' optical permittivity, 12% on 11 values (mark 10%) and 37% on 5 changes with doping (mark 50%), which misses.", "For AlN and its alloys alone, the sizes were off by these amounts: static permittivity −35 to +15% (9 values); constants e −13 to +24% (14 values); constants d −22 to +28% (9 values); coupling −4 to +94% (7 values); stiffness −16 to +14% (19 values); optical permittivity −6 to −3% (3 values).", "Most alloys' measured values are films' or resonators', and laboratories differ by up to about half, so that error may not all be the method's. Strained films, GaN's piezoelectric constants and hosts other than AlN, GaN and ZnO weren't checked against measurements.", "Against denser k-meshes, in three alloys, the semilocal permittivities, stiffnesses and e33 moved by 0.2% at most, and the shears' e by under 2%.", "In 8 polar cells VASP, along our DFT code's patterns of shifts, differed on average by 12.6% in the ions' part of ε33, 1.2% in e33 and 0.3% in C33.", "In 12 nitride alloys, the standard deviation between two or three quasi-random arrangements was 0 to 8% in e33, 1 to 12% in d33f and 0 to 5% in ε33."], "phases": {"wurtzite": {"static_permittivity_33": {"r²SCAN+rVV10": 11.99, "r²SCAN": 12.02, "PBEsol": 12.75, "LDA": 12.48}, "static_permittivity_11": {"r²SCAN+rVV10": 9.34, "r²SCAN": 9.38, "PBEsol": 9.9, "LDA": 9.68}, "optical_permittivity_33": {"r²SCAN+rVV10": 5.18, "r²SCAN": 5.16, "PBEsol": 5.66, "LDA": 5.58}, "optical_permittivity_11": {"r²SCAN+rVV10": 4.97, "r²SCAN": 4.96, "PBEsol": 5.4, "LDA": 5.33}, "e33_C_per_m2": {"r²SCAN+rVV10": 2.02, "r²SCAN": 1.94, "PBEsol": 2.09, "LDA": 2.2}, "e31_C_per_m2": {"r²SCAN+rVV10": -0.67, "r²SCAN": -0.64, "PBEsol": -0.69, "LDA": -0.73}, "e15_C_per_m2": {"r²SCAN+rVV10": -0.28, "r²SCAN": -0.26, "PBEsol": -0.29, "LDA": -0.31}, "d33f_pm_per_V": {"r²SCAN+rVV10": 7.77, "r²SCAN": 7.44, "PBEsol": 8.73, "LDA": 8.93}, "e31f_C_per_m2": {"r²SCAN+rVV10": -1.66, "r²SCAN": -1.57, "PBEsol": -1.77, "LDA": -1.91}, "thickness_coupling_kt2_percent": {"r²SCAN+rVV10": 12.9, "r²SCAN": 12.0, "PBEsol": 13.9, "LDA": 15.1}, "C33_GPa": {"r²SCAN+rVV10": 260, "r²SCAN": 262, "PBEsol": 239, "LDA": 247}, "C11_GPa": {"r²SCAN+rVV10": 325, "r²SCAN": 324, "PBEsol": 306, "LDA": 321}, "C12_GPa": {"r²SCAN+rVV10": 147, "r²SCAN": 144, "PBEsol": 143, "LDA": 153}, "C13_GPa": {"r²SCAN+rVV10": 127, "r²SCAN": 124, "PBEsol": 124, "LDA": 133}, "C44_GPa": {"r²SCAN+rVV10": 100, "r²SCAN": 100, "PBEsol": 92, "LDA": 96}, "sound_speed_along_c_km_per_s": {"r²SCAN+rVV10": 8.83, "r²SCAN": 8.82, "PBEsol": 8.52, "LDA": 8.61}, "gap_eV": {"r²SCAN+rVV10": 3.93, "r²SCAN": 3.95, "PBEsol": 3.43, "LDA": 3.43, "HSE06": 4.79}, "lattice_constants_A": {"r²SCAN+rVV10": [3.228, 5.052], "r²SCAN": [3.231, 5.064], "PBEsol": [3.232, 5.05], "LDA": [3.207, 5.001]}, "what_explains_them_in_r²SCAN+rVV10": {"c_over_a": 1.565, "mean_u": 0.3883, "least_and_most_buckling_of_a_column_A": [0.37, 0.65], "volume_per_cation_site_A3": 22.79, "density_g_per_cm3": 3.833, "by_element": {"Al": {"coordination": 4.0, "bond_A": 1.901, "bader_charge_e": 2.49, "born_charge_11_33_e": [2.61, 2.72], "shift_against_N_pm_per_MV_per_cm": 0.24, "shift_against_N_pm_per_percent_of_strain": 0.92}, "Ga": {"coordination": 4.0, "bond_A": 1.957, "bader_charge_e": 1.65, "born_charge_11_33_e": [2.65, 2.78], "shift_against_N_pm_per_MV_per_cm": 0.27, "shift_against_N_pm_per_percent_of_strain": 0.87}, "Sc": {"coordination": 4.0, "bond_A": 2.073, "bader_charge_e": 1.89, "born_charge_11_33_e": [3.0, 3.26], "shift_against_N_pm_per_MV_per_cm": 0.42, "shift_against_N_pm_per_percent_of_strain": 2.33}, "N": {"coordination": 3.8, "bond_A": 1.939, "bader_charge_e": -2.2, "born_charge_11_33_e": [-2.72, -2.87]}}, "mean_stress_in_the_plane_GPa": 0.0, "effective_polar_frequency_11_33_per_cm": [607, 512], "ions'_part_of_the_permittivity_33": {"linear": 6.81, "between fields of ±1 MV/cm": 6.8}, "with_the_ions_clamped": {"e33_C_per_m2": -0.6, "C33_GPa": 391}, "ions'_part_of_e33_C_per_m2": {"linear": 2.62, "between strains of ±0.5%": 2.62}}}}, "changes": {"from": "Al0.75Sc0.25N with Ga on 16.7% of the cation sites, stress-free", "the wurtzite phase's static permittivity along c": {"r²SCAN+rVV10": 0.0, "r²SCAN": 0.0, "PBEsol": 0.0, "LDA": 0.0, "methods_agree_on_the_sign": "too close to tell"}, "the wurtzite phase's e33, in C/m²": {"r²SCAN+rVV10": 0.0, "r²SCAN": 0.0, "PBEsol": 0.0, "LDA": 0.0, "methods_agree_on_the_sign": "too close to tell"}, "the wurtzite phase's d33 with its plane clamped, in pm/V": {"r²SCAN+rVV10": 0.0, "r²SCAN": 0.01, "PBEsol": 0.0, "LDA": 0.04, "methods_agree_on_the_sign": "too close to tell"}, "the wurtzite phase's thickness coupling kt², in %": {"r²SCAN+rVV10": 0.0, "r²SCAN": 0.1, "PBEsol": 0.0, "LDA": 0.1, "methods_agree_on_the_sign": "too close to tell"}, "the wurtzite phase's C33, in GPa": {"r²SCAN+rVV10": 0, "r²SCAN": 0, "PBEsol": 0, "LDA": 0, "methods_agree_on_the_sign": "too close to tell"}}, "r²SCAN+rVV10_structure_of_the_wurtzite_phase": {"cell_A": [[9.683, 0.0, 0.0], [0.0, 11.181, 0.0], [0.0, 0.0, 10.104]], "fractional_positions": {"Al": "0.9993 0.0039 0.0001; 0.1609 0.2511 0.0031; 0.9986 0.1630 0.2500; 0.1625 0.4121 0.2475; 0.9941 0.0013 0.5021; 0.9941 0.1665 0.7528; 0.0002 0.4995 0.9996; 0.1569 0.9207 0.2571; 0.9948 0.4982 0.5029; 0.1572 0.7534 0.5061; 0.9920 0.6655 0.7489; 0.1586 0.9194 0.7469; 0.3303 0.1725 0.2602; 0.5024 0.4086 0.2582; 0.5095 0.2490 0.4991; 0.3328 0.4966 0.0093; 0.5009 0.7494 0.9992; 0.5064 0.9213 0.2559; 0.5084 0.7509 0.5040; 0.5032 0.9140 0.7473; 0.8369 0.2467 0.0008; 0.6695 0.1615 0.2560; 0.8341 0.2493 0.5024; 0.6749 0.1645 0.7477; 0.8384 0.7499 0.9991; 0.8379 0.9207 0.2507; 0.6755 0.5004 0.5029; 0.8403 0.9167 0.7507", "Ga": "0.1540 0.2525 0.5003; 0.1587 0.4162 0.7554; 0.0023 0.6701 0.2535; 0.6737 0.9990 0.5046; 0.8377 0.4145 0.7530; 0.6672 0.5015 0.0008; 0.8337 0.7508 0.5019; 0.6752 0.6715 0.7545", "Sc": "0.1562 0.7509 0.9912; 0.3294 0.9996 0.0058; 0.5030 0.2528 0.0024; 0.3327 0.9951 0.4840; 0.3289 0.1645 0.7375; 0.5053 0.4170 0.7415; 0.3319 0.6723 0.2448; 0.3283 0.4971 0.4858; 0.3329 0.6689 0.7432; 0.6725 0.9957 0.9919; 0.8367 0.4122 0.2446; 0.6692 0.6712 0.2428", "N": "0.0004 0.0030 0.1900; 0.1624 0.2473 0.1939; 0.9922 0.1623 0.4386; 0.1453 0.4140 0.4330; 0.9972 0.0049 0.6903; 0.1465 0.2531 0.6922; 0.9990 0.1680 0.9425; 0.1655 0.4168 0.9508; 0.0131 0.5062 0.1851; 0.1590 0.7639 0.1948; 0.0014 0.6620 0.4474; 0.1455 0.9119 0.4433; 0.9984 0.5040 0.6909; 0.1481 0.7560 0.6973; 0.9835 0.6552 0.9346; 0.1545 0.9265 0.9334; 0.3311 0.0034 0.2233; 0.5017 0.2440 0.2098; 0.3342 0.1819 0.4504; 0.5176 0.4121 0.4481; 0.3322 0.9832 0.6930; 0.5158 0.2400 0.6867; 0.3219 0.1740 0.9442; 0.4962 0.4274 0.9457; 0.3343 0.4841 0.2040; 0.4998 0.7677 0.1845; 0.3319 0.6840 0.4575; 0.5170 0.9088 0.4413; 0.3217 0.4935 0.6876; 0.5143 0.7548 0.6898; 0.3406 0.6592 0.9575; 0.4971 0.9056 0.9333; 0.6692 0.0002 0.2000; 0.8329 0.2343 0.1885; 0.6719 0.1667 0.4441; 0.8343 0.4141 0.4512; 0.6721 0.9980 0.7027; 0.8348 0.2467 0.6906; 0.6799 0.1718 0.9336; 0.8379 0.4122 0.9518; 0.6546 0.4928 0.1929; 0.8459 0.7612 0.1864; 0.6661 0.6629 0.4482; 0.8379 0.9174 0.4397; 0.6820 0.5081 0.6905; 0.8383 0.7558 0.6944; 0.6698 0.6721 0.9524; 0.8508 0.9093 0.9376"}}, "run_times": ["one phase's search with PET-MAD, and its r²SCAN+rVV10 relaxations in our DFT code, 2 runs (96 atoms): 133 to 204 s each on 8 vCPUs (AMD EPYC).", "one phase's r²SCAN+rVV10 relaxations in our DFT code as a clamped film, with starts and steps from PET-MAD (96 atoms): 138 s on 8 vCPUs (Intel Xeon).", "r²SCAN+rVV10 relaxations and responses to fields and strains, for 1 phase, in our DFT code (96 atoms): 916 s on 16 vCPUs (Intel Xeon).", "the phases relaxed again in r²SCAN, in our DFT code, with steps from PET-MAD (96 atoms): 99 s on 8 vCPUs (Intel Xeon).", "r²SCAN relaxations and responses to fields and strains, for 1 phase, in our DFT code (96 atoms): 389 s on 16 vCPUs (AMD EPYC).", "the phases relaxed again in PBEsol, in our DFT code, with steps from PET-MAD (96 atoms): 96 s on 8 vCPUs (Intel Xeon).", "PBEsol relaxations and responses to fields and strains, for 1 phase, in our DFT code (96 atoms): 288 s on 16 vCPUs (AMD EPYC).", "the phases relaxed again in LDA, in our DFT code, with steps from PET-MAD (96 atoms): 75 s on 8 vCPUs (AMD EPYC).", "LDA relaxations and responses to fields and strains, for 1 phase, in our DFT code (96 atoms): 233 s on 16 vCPUs (AMD EPYC).", "HSE06 single points in our DFT code, with a search for lower electronic states (96 atoms): 186 s on 16 vCPUs (Intel Xeon)."]}